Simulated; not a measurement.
{"formula": "C10H8I3N2Sb", "space_group": "P-1", "property": "band gap", "method": {"name": "HSE06, without phonons or spin–orbit coupling, but for the values that name the coupling", "program": "dft", "known_error": "In our tests on 150 semiconductors to which it gave 1 to 4 eV, HSE06 missed the measured gap by 0.3 eV on average, and was up to about 1 eV too narrow in ionic ones."}, "notes": ["The change that spin–orbit coupling makes to the gap is from HSE06 made self-consistent with it.", "In our tests on 16 gaps under 4 eV, HSE06 with the coupling was 0.2 eV narrower than measured on average, and it can be 1 eV narrower in an ionic crystal.", "Coordinates of k are in the reciprocal axes of the conventional cell."], "values": {"band_gap_eV": 2.28, "gap_type": "indirect", "valence_top_at": "zone-boundary point k = (0.5, 0, 0)", "conduction_bottom_at": "zone-boundary point k = (0.5, −0.5, 0)", "least_direct_gap_eV": 2.34, "least_direct_gap_at": "zone-boundary point k = (0.5, −0.5, 0)", "band_gap_with_spin_orbit_eV": 2.15, "least_direct_gap_with_spin_orbit_eV": 2.21}, "structure": {"cell": {"a": 7.597, "b": 10.021, "c": 10.783, "alpha": 117.72, "beta": 90.38, "gamma": 95.56}, "sites": [["N", "2i", 0.1361, 0.1234, 0.2861], ["N", "2i", 0.2725, 0.3111, 0.7473], ["H", "2i", 0.068, 0.7641, 0.7326], ["H", "2i", 0.095, 0.3359, 0.6155], ["H", "2i", 0.1297, 0.4493, 0.271], ["H", "2i", 0.2939, 0.5303, 0.588], ["H", "2i", 0.319, 0.5083, 0.1394], ["H", "2i", 0.3564, 0.0261, 0.3051], ["H", "2i", 0.4292, 0.7715, 0.6898], ["H", "2i", 0.4668, 0.3003, 0.8763], ["Sb", "2i", 0.0546, 0.0979, 0.7367], ["C", "2i", 0.0746, 0.2406, 0.279], ["C", "2i", 0.186, 0.3589, 0.2804], ["C", "2i", 0.226, 0.3749, 0.6686], ["C", "2i", 0.3113, 0.1227, 0.2995], ["C", "2i", 0.3376, 0.4835, 0.654], ["C", "2i", 0.3692, 0.3571, 0.2898], ["C", "2i", 0.4309, 0.2378, 0.3034], ["C", "2i", 0.4329, 0.3543, 0.8139], ["C", "2i", 0.4469, 0.5388, 0.1964], ["C", "2i", 0.4934, 0.4722, 0.2784], ["I", "2i", 0.1417, 0.7085, 0.0293], ["I", "2i", 0.242, 0.8614, 0.4801], ["I", "2i", 0.288, 0.0599, 0.9177]], "relaxed_in": "r²SCAN+rVV10", "starting_structure": "a measured one from the Crystallography Open Database"}, "ground_state": {"method": "r²SCAN+rVV10", "program": "dft", "energy_above_hull_meV_per_atom": 220, "band_gap_eV": 1.7, "band_gap_with_spin_orbit_eV": 1.59, "magnetic_order": "none"}, "run_times": {"this_property": ["HSE06 single point with band energies, 2 runs (48 atoms): 24 s (8 k-points, bands at 1 k-point) and 39 s (12 k-points, bands at 4 k-points) on 32 vCPUs (AMD EPYC).", "HSE06+SOC single point with band energies (48 atoms, 8 k-points, bands at 1 k-point): 2.1 min on 32 vCPUs (AMD EPYC).", "Together these used 1.7 vCPU-hours."]}}